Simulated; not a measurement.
{"formula": "EuRh6Si4", "space_group": "P-6m2", "property": "orbital make-up of the electronic states", "method": {"name": "r²SCAN, with Löwdin's projections of the states", "program": "our DFT code", "known_error": "In our tests on 61 crystals, our DFT code and VASP agreed within 0.05 eV on a centre and 1 point on a share nine times in ten, but another choice of orbitals often changes a share by 10 to 60% of itself, and typically moves a centre by 0.1 eV, or by 0.3 for an early metal's d and 0.7 for a metal's p."}, "notes": ["Our DFT code projects the states on free atoms' orbitals, made orthogonal by Löwdin's method, and our own script averages over energy, so counts and shares are approximate.", "A shell's centre is the mean energy of the middle 80% of its filled states, over all its element's atoms, and its marks are the means around their 10% and 90% points. Its count includes its share of the bonds, so a formally empty shell has one too.", "Energies are from the Fermi level, and states are counted down to −12 eV, or −17 for Eu 5d and Si 3p. A shell may have gaps between its marks, so its centre is a mean and needn't be a level. Weight in a distant band can pull a mark far out, and the centre too.", "Densities of states are of both spins, and are converged to about 5%, except beside narrow peaks and in dips. Those at the Fermi level are averaged over about 0.1 eV, so beside a steep edge they take in its tail.", "The rest of the states lies in shells that aren't named, such as most elements' outer s, or in no orbital, as between the atoms. Most metals' empty p shells aren't projected on, so their neighbours' counts and shares take in part of that weight.", "The d shell of Eu is wide enough to take in part of the neighbours' states, so its weight in the filled states and at the Fermi level can be too high.", "These states are calculated without spin–orbit coupling, which would split Eu 4f.", "The remaining notes are on the crystal's structure and ground state.", "r²SCAN puts Eu's filled 4f levels too high, which narrows the gap of a compound of divalent Eu or closes it, and its volume can be 5% too small. It also binds trivalent Eu too weakly, by about 0.6 eV for each Eu atom beyond its usual error, in our test against measurement.", "r²SCAN can choose the wrong magnetic order in a metal."], "caution": "The crystal's structure or ground state is in some doubt; see the notes after the results.", "structure": {"cell": {"a": 7, "c": 3.775}, "sites": [["Eu", "1a", 0, 0, 0], ["Rh", "3j", 0.5331, 0.4669, 0], ["Rh", "3k", 0.2002, 0.7998, 0.5], ["Si", "1c", "1/3", "2/3", 0], ["Si", "3k", 0.7977, 0.2023, 0.5]], "relaxed_in": "r²SCAN", "starting_structure": "a guess, made by putting other elements into another crystal's structure, and relaxing or resizing it with learned potentials"}, "values": {"filled_shells": {"Eu 5d": {"electrons_per_atom": 1.9, "centre_eV": -3.43, "lower_mark_eV": -8.5, "upper_mark_eV": -0.8}, "Eu 4f": {"electrons_per_atom": 6.7, "centre_eV": -0.29, "lower_mark_eV": -0.7, "upper_mark_eV": -0.1}, "Rh 4d": {"electrons_per_atom": 8.4, "centre_eV": -2.91, "lower_mark_eV": -5.5, "upper_mark_eV": -1.0}, "Si 3p": {"electrons_per_atom": 2.6, "centre_eV": -4.25, "lower_mark_eV": -6.8, "upper_mark_eV": -1.4}}, "states_at_the_fermi_level_per_eV_per_atom": 0.64, "mean_states_per_eV_per_atom_in_ranges_from_the_fermi_level": {"−1.5 to 0 eV": 1.14, "−0.3 to 0 eV": 1.48, "0 to 0.3 eV": 0.36, "0 to 1.5 eV": 0.36}, "shares_at_the_fermi_level_percent": {"Eu 4f": 52, "Rh 4d": 33, "Si 3p": 7, "Eu 5d": 3, "the rest": 5}, "states_at_the_fermi_level_per_eV_per_atom_of_its_element": {"Eu 5d": 0.24, "Eu 4f": 3.64, "Rh 4d": 0.39, "Si 3p": 0.12}}, "ground_state": {"method": "r²SCAN", "program": "our DFT code", "energy_above_hull_meV_per_atom": 0, "magnetic_order": "ferromagnetic", "kind_of_order_is_decided_in_this_method": false}, "notes_on_the_results": {"notes": ["Within 1.5 eV of the Fermi level the density of states, per eV and atom and averaged over about 0.1 eV, is highest (1.76) at the lower end of that range. Within 1.5 eV of the Fermi level it is lowest (0.28) at +0.45 eV.", "The remaining notes are on the crystal's structure and ground state.", "The magnetic order is undecided, since the lowest states are too close to rank with confidence."]}, "run_times": {"this_property": ["Our DFT code, r²SCAN single point with density of states (11 atoms, 360 k-points, 2,057-point k-mesh for the density of states, spin-polarised): 77 s on 16 vCPUs (Intel Xeon)."]}}